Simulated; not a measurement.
{"formula": "ZnSeF", "space_group": "C2", "property": "orbital make-up of the electronic states", "method": {"name": "r²SCAN, with Löwdin's projections of the states", "program": "our DFT code", "known_error": "In our tests on 61 crystals, our DFT code and VASP agreed within 0.05 eV on a centre and 1 point on a share nine times in ten, but another choice of orbitals often changes a share by 10 to 60% of itself, and typically moves a centre by 0.1 eV, or by 0.3 for an early metal's d and 0.7 for a metal's p."}, "notes": ["Our DFT code projects the states on free atoms' orbitals, made orthogonal by Löwdin's method, and our own script averages over energy, so counts and shares are approximate.", "A shell's centre is the mean energy of the middle 80% of its filled states, over all its element's atoms, and its marks are the means around their 10% and 90% points. Its count includes its share of the bonds, so a formally empty shell has one too.", "What a shell has below the lowest energy that is counted, as in the 2s bands of N, O and F, is left out, so its count can be short.", "In our tests against measurement (in arXiv:1505.05245 and arXiv:2007.11150), r²SCAN put the d states of Zn and Cd 1.6 to 3.2 eV too high.", "Energies are from the valence-band top, and states are counted down to −12 eV, or −17 for Zn 3d. A shell may have gaps between its marks, so its centre is a mean and needn't be a level. Weight in a distant band can pull a mark far out, and the centre too.", "The shares of the highest filled and the lowest empty state are means over any states that are degenerate with them. Those within 0.3 eV can differ, since a flatter band nearby can outweigh that state.", "The rest of the states lies in shells that aren't named, such as most elements' outer s, or in no orbital, as between the atoms. Most metals' empty p shells aren't projected on, so their neighbours' counts and shares take in part of that weight.", "These states are calculated without spin–orbit coupling, which would split Se 4p.", "The remaining notes are on the crystal's structure and ground state.", "The gap in r²SCAN is typically 20 to 30% too narrow, by our tests."], "values": {"filled_shells": {"Zn 3d": {"electrons_per_atom": 10.0, "centre_eV": -5.38, "lower_mark_eV": -6.3, "upper_mark_eV": -3.6}, "Se 4p": {"electrons_per_atom": 4.5, "centre_eV": -2.11, "lower_mark_eV": -5.0, "upper_mark_eV": -0.3}, "F 2p": {"electrons_per_atom": 5.8, "centre_eV": -3.98, "lower_mark_eV": -6.5, "upper_mark_eV": -2.3}}, "shares_within_0.3_eV_of_the_valence_band_top_percent": {"Se 4p": 86, "Zn 3d": 5, "F 2p": 4, "the rest": 5}, "shares_within_0.3_eV_of_the_conduction_band_bottom_percent": {"Se 4p": 84, "F 2p": 1, "Zn 3d": 1, "the rest": 14}, "shares_of_the_highest_filled_state_percent": {"Se 4p": 92, "Zn 3d": 3, "F 2p": 1, "the rest": 3}, "shares_of_the_lowest_empty_state_percent": {"Se 4p": 79, "Zn 3d": 1, "the rest": 19}}, "structure": {"cell": {"a": 8.45, "b": 6.36, "c": 5.956, "beta": 127.99}, "sites": [["Zn", "4c", 0.1335, 0, 0.3747], ["Se", "4c", 0.0276, 0.6367, 0.3248], ["F", "2a", 0, 0.1161, 0], ["F", "2b", 0, 0.1477, 0.5]], "relaxed_in": "r²SCAN", "starting_structure": "a calculated one from the Alexandria database"}, "ground_state": {"method": "r²SCAN", "program": "our DFT code", "energy_above_hull_meV_per_atom": 117, "magnetic_order": "none"}, "run_times": {"this_property": ["Our DFT code, r²SCAN single point with density of states (6 atoms, 6×6×6 k-mesh, 13×13×13 k-mesh for the density of states): 35 s on 16 vCPUs (AMD EPYC)."]}}